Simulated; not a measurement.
{"formula": "HfCoSb", "space_group": "F-43m", "property": "point defect", "of": {"defect": "Hf vacancy"}, "method": {"name": "r²SCAN supercell at one k-point, searched from several starting structures in PBEsol, corrected for its size, and set against HSE06's band edges", "program": "VASP 6.6.1, with our DFT code for the band edges and the permittivity, and pydefect 0.10.1 for the correction"}, "notes": ["The remaining notes are on the crystal's structure and ground state.", "The gap in r²SCAN is typically 20 to 30% too narrow, by our tests."], "caution": "Some of these results are doubtful; see the notes after them.", "structure": {"cell": {"a": 6.028}, "sites": [["Hf", "4a", 0, 0, 0], ["Co", "4c", 0.25, 0.25, 0.25], ["Sb", "4b", 0.5, 0.5, 0.5]], "relaxed_in": "r²SCAN", "starting_structure": "a calculated one from the Open Quantum Materials Database"}, "values": {"host_band_gap_eV": 1.48, "stable_charges": null, "transition_levels": [{"charges": "+1/0", "above_valence_band_eV": null, "below_conduction_band_eV": null}, {"charges": "0/-1", "above_valence_band_eV": null, "below_conduction_band_eV": null}, {"charges": "-1/-2", "above_valence_band_eV": 1.11, "below_conduction_band_eV": 0.36}, {"charges": "-2/-3", "above_valence_band_eV": 1.14, "below_conduction_band_eV": 0.34}, {"charges": "-3/-4", "above_valence_band_eV": 1.28, "below_conduction_band_eV": 0.19}], "formation_energy_with_fermi_level_at_valence_band_top_eV": {"+1": 1.81, "0": null, "-1": 2.38, "-2": 3.49, "-3": 4.63, "-4": 5.92}, "formation_energy_with_fermi_level_in_mid_gap_eV": null, "growth_for_these_energies": {"favours_the_defect": "most", "chemical_potentials_from_elements_at_0_K_eV": {"Hf": -1.89}, "in_equilibrium_with": ["elemental Co", "solid CoSb₃ from the Materials Project"]}, "opposite_growth": {"chemical_potentials_from_elements_at_0_K_eV": {"Hf": -0.25}, "in_equilibrium_with": ["solid HfCo from the Materials Project", "solid Hf₆CoSb₂ from the Materials Project"], "adds_to_formation_energy_eV": 1.64}, "unpaired_electrons": {"+1": 1, "0": 2, "-1": 3, "-2": 2, "-3": 1, "-4": 0}}, "ground_state": {"method": "r²SCAN", "program": "our DFT code", "energy_above_hull_meV_per_atom": 0, "magnetic_order": "none"}, "notes_on_the_results": {"notes": ["Charges from +2 to −4 were calculated, in a supercell of 48 atoms whose images lie 10.4 Å apart. There, at one mean-value k-point, away from Γ, VASP relaxed 17 defect structures with PBEsol, and then, with r²SCAN, the best at each charge that the defect held. A relaxation stops, often at its first step in the second functional, once it is predicted to gain under 4 meV more in the first or 8 meV in the second, and that gain is counted. One that runs out of steps may have up to 50 meV left. The size correction (after Kumagai and Oba) uses a static permittivity of 24.", "Aligned by the mean electrostatic potential, HSE06's valence-band top lies 0.15 eV below r²SCAN's, and its conduction-band bottom 0.03 eV above r²SCAN's, whose gap is 1.30 eV with the supercell's settings. These values leave out spin–orbit coupling, which narrows the ground state's gap by 0.03 eV. Unless it is said below, a deep level stays put while those edges move, so its depth changes by that edge's shift.", "At a charge of +1 the hole has a wide orbital made of the band's own states, so that hole's energy is counted from the valence-band top, and moves with it from r²SCAN to HSE06.", "At a charge of −1, with three unpaired electrons and 84% of the atoms' spin on four Co, its 4 nearest Co (at first 2.61 Å away) move by under 0.05 Å on average, and its 6 nearest Sb (at first 3.01 Å away) move about 0.05 Å inwards. At a charge of +1, with one unpaired electron and 76% of the atoms' spin on four Co, its 4 nearest Co (at first 2.61 Å away) move about 0.1 Å inwards, and its 6 nearest Sb (at first 3.01 Å away) move by under 0.05 Å on average. At a charge of −2, with two unpaired electrons and 80% of the atoms' spin on three Co, its 4 nearest Co (at first 2.61 Å away) move about 0.05 Å outwards, and its 6 nearest Sb (at first 3.01 Å away) move about 0.05 Å inwards. At a charge of −3, with one unpaired electron and 64% of the atoms' spin on one Co, its 4 nearest Co (at first 2.61 Å away) move about 0.1 Å outwards, and its 6 nearest Sb (at first 3.01 Å away) move about 0.1 Å inwards. At a charge of −4, its 4 nearest Co (at first 2.61 Å away) move about 0.15 Å outwards, and its 6 nearest Sb (at first 3.01 Å away) move about 0.1 Å inwards.", "The following capture's numbers are only for information, and aren't settled, since the energy of one of its two charges isn't. At a charge of +1 the defect can capture an electron from the conduction-band bottom, which frees 1.07 eV. Its luminescence isn't settled, since with the atoms held the charge of 0 came out below its relaxed state, so these numbers are only for information. The relaxation is −0.17 eV within the cell, and −0.13 eV with the correction for its size, which would put the emission's peak at 1.20 eV. This capture is at the level (+1/0), 0.41 eV above the valence-band top and 1.07 eV below the conduction-band bottom. That isn't among the levels above, since the state at a charge of 0 misses being stable by 0.12 eV where it comes nearest. In that state, with two unpaired electrons and 74% of the atoms' spin on four Co, its 4 nearest Co (at first 2.61 Å away) move about 0.05 Å inwards, and its 6 nearest Sb (at first 3.01 Å away) move by under 0.05 Å on average.", "This method has missed carriers that trap themselves on low-spin Co in its oxides, so it may miss one on Co here, and a level near a band edge may in truth be deeper. That near the conduction-band bottom, and at so high a charge, (−3/−4) may not lie in the gap at all, given the error of the correction for the cell's size.", "At a charge of 0 the search missed a lower structure, that of the next charge, so its energy and levels aren't settled. That charge may be the lowest in mid-gap, so the energy there isn't settled.", "These numbers aren't settled, and are only for information. The charges that came out stable are +1, −1, −2, −3 and −4. With the Fermi level at the valence-band top, the formation energy came out at 2.21 eV at a charge of 0. Counted from the valence-band top, the runs put the level (+1/−1) at 0.29 eV. In mid-gap the formation energy came out at 1.64 eV.", "With the Fermi level at the valence-band top, the formation energy is 1.83 eV at a charge of +2. By these runs that charge is never stable, and in a larger cell the defect may not keep it.", "The size correction reaches 2.3 eV, so the energy at a charge of −4 is less sure. The charges −2 and −3 are stable by 0.07 eV at most, which is within this method's error, so they may not all be stable. Each charge's spin was chosen at a k-point that splits degenerate levels, and in PBEsol unless another came close there, so a higher one may be the true one. HSE06 may make the gap of a non-magnetic compound of Co far too wide, as it does pyrite's by over 1 eV, so levels may lie nearer one edge or both than is given. The edges' error also passes into the formation energies of charged states, and of those with a shallow or localised carrier."], "on_the_method": {"known_error": "This sort of defect wasn't checked systematically, but donors' levels deeper than 0.1 eV were 0.4 eV from measured ones on average, and anion vacancies' 0.6 eV; formation energies were 0.5 eV off for Schottky and Frenkel pairs, nearly all in halides, and a like calculation of neutral oxygen vacancies was 0.8 eV off."}}, "run_times": {"this_property": ["Our DFT code, r²SCAN single point (3 atoms, 6×6×6 k-mesh): 4 s on 4 vCPUs (Intel Xeon).", "Our DFT code, HSE06 single point with band energies (3 atoms, 7×7×7 k-mesh, bands at 4 k-points): 31 s on 16 vCPUs (Intel Xeon).", "Our DFT code, r²SCAN single point with band energies (3 atoms, 7×7×7 k-mesh, bands at 4 k-points): 3 s on 4 vCPUs (Intel Xeon).", "Our DFT code, r²SCAN DFPT Γ-point phonons, permittivity and Born charges with their ground state (3 atoms, 7×7×7 k-mesh, further k-points of its own for the field's response): 13 s on 4 vCPUs (AMD EPYC).", "pydefect, finite-size charge corrections, 21 runs: 1 to 3 s each on 4 vCPUs, summing to 43 s.", "Its runs, timed or not, include those on the perfect crystal, and any on an element, but not those behind its hull of competing phases."]}}